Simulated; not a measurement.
{"formula": "LaCeNi2Ge4", "space_group": "Amm2", "property": "magnetic ground state among collinear orders", "method": {"name": "r²SCAN", "program": "dft", "known_error": "On compounds of Ce, Yb and the actinides in our tests, it told rightly whether a magnet has a net moment or is an antiferromagnet in 29 of 41, and gave moments to 30 of 43 that have no magnetic order. Its competing phases and elements may have used any of our builds. Put on one zero, their energies agreed within 0.13 meV per atom in nine of ten, but about one magnetic run in fifty ended in another state."}, "notes": ["The moments are spins alone, and a site's is that within a sphere whose radius is about 0.4 of its atom's shortest bond.", "r²SCAN leaves the 4f electron of trivalent Ce at the Fermi level, which can make an insulator a metal. A partly filled 4f shell has several states in r²SCAN, and a calculation can end in one that is up to 0.1 eV per atom above the lowest.", "r²SCAN can give a metal moments that are too large, or that the real one lacks, and can choose the wrong order.", "The moment on Ce is the spin alone, without the orbital moment, which opposes the spin and is usually larger."], "caution": "Some of these results are doubtful; see the notes after them.", "structure": {"cell": {"a": 4.224, "b": 4.292, "c": 16.758}, "sites": [["La", "2a", 0, 0, 0], ["Ce", "2b", 0.5, 0, 0.2187], ["Ni", "2a", 0, 0, 0.7907], ["Ni", "2b", 0.5, 0, 0.4254], ["Ge", "2a", 0, 0, 0.3576], ["Ge", "2a", 0, 0, 0.6525], ["Ge", "2b", 0.5, 0, 0.5666], ["Ge", "2b", 0.5, 0, 0.8576]], "relaxed_in": "r²SCAN", "starting_structure": "a calculated one from the Open Quantum Materials Database"}, "values": {"magnetic_order": "antiferromagnetic", "kind_of_order_is_decided_in_this_method": true, "net_moment_μB_per_formula_unit": 0.0, "site_moments_μB": {"Ce": [0.89, -0.89]}}, "ground_state": {"method": "r²SCAN", "program": "dft", "energy_above_hull_meV_per_atom": 1}, "notes_on_the_results": {"notes": ["By their coarse meshes of k-points, the list's energies can be several meV off.", "The crystal's relaxation began in space group Pm with 8 atoms in the primitive cell, and ended within 0.03 Å of the higher symmetry of space group Amm2.", "Spins are opposed in all of the Ce–Ce pairs at 4.22 Å and in none at 4.29 Å. The spins form alternating (102) layers, 3.8 Å apart.", "This is the lowest state found from seven collinear starts. The list's distances and energies, per Ce, are from rougher runs with fewer k-points, on the structure relaxed from parallel spins. With the two compared states relaxed and with the full k-points, this state lies 25 meV per Ce below parallel spins. The list leaves out further states, from −1.0 up.", "The list's differences are far larger than the final runs', so its states probably have other fillings of the orbitals, and those differences aren't couplings of the spins."]}}